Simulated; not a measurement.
{"material": "amorphous In₁₉Te₈₁", "nominal_atomic_percent": {"In": 19.0, "Te": 81.0}, "how_its_cells_were_made": "A learned potential (a NEP) cooled 6 melts of about 100 atoms (starting temperature 1200 K) at 0.7 K/ps, under 0.3 GPa, and another, PET-MAD, annealed them. VASP, in r²SCAN+rVV10 without spin, then relaxed each glass's atoms and volume at 0 K. The melts were cooled under a load, which was chosen to bring six trial glasses near their measured densities. So fast a quench leaves more disorder than a real glass has, and the composition may really crystallise or unmix.", "cell": "Number 2 of 6. One cell's values scatter about the glass's.", "atoms_in_the_cell": {"In": 18, "Te": 79}, "structure": {"method": "A learned potential's quench, last relaxed in r²SCAN+rVV10 by our DFT code.", "cubic_cell_side_angstrom": 15.18, "positions_angstrom": {"In": [[10.75, 13.36, 12.97], [1.39, 5.01, 1.22], [8.07, 7.33, 12.25], [7.45, 0.34, 12.65], [4.2, 9.72, 11.31], [15.03, 9.94, 3.01], [10.7, 3.59, 7.01], [6.7, 7.55, 7.19], [4.51, 12.96, 14.22], [3.19, 14.07, 7.11], [0.6, 6.49, 9.18], [14.67, 9.32, 11.47], [10.22, 0.43, 4.38], [14.72, 2.16, 8.45], [9.44, 9.74, 11.38], [4.86, 10.92, 6.8], [14.29, 4.79, 12.44], [10.4, 0.3, 9.87]], "Te": [[11.47, 8.01, 2.76], [3.17, 7.32, 1.57], [5.01, 10.2, 13.97], [14.97, 10.07, 7.39], [5.1, 3.89, 2.15], [5.12, 6.89, 11.56], [4.24, 13.22, 11.34], [0.14, 11.32, 13.59], [10.13, 0.98, 12.76], [13.06, 9.1, 4.88], [6.16, 9.27, 4.89], [8.69, 12.42, 2.98], [9.17, 7.37, 8.62], [8.51, 4.39, 11.84], [14.05, 0.06, 13.28], [12.33, 2.6, 0.83], [7.21, 13.3, 10.93], [11.99, 9.61, 12.74], [2.75, 13.43, 1.23], [6.87, 4.6, 9.49], [14.66, 14.84, 7.13], [4.31, 6.13, 7.73], [8.75, 10.64, 5.1], [13.46, 8.32, 9.03], [11.65, 11.75, 6.02], [7.51, 1.34, 4.42], [0.8, 0.82, 15.05], [8.28, 2.41, 1.95], [7.78, 0.72, 8.94], [12.56, 13.44, 15.11], [8.37, 11.73, 13.22], [9.65, 4.29, 14.75], [7.3, 7.99, 0.19], [1.52, 0.47, 5.46], [2.28, 11.64, 6.1], [9.64, 9.67, 15.17], [4.87, 5.95, 14.18], [10.28, 0.41, 1.44], [11.86, 5.3, 3.56], [14.43, 1.4, 2.15], [14.31, 4.79, 7.38], [2.6, 4.26, 9.94], [2.0, 8.23, 3.95], [1.95, 9.36, 14.97], [5.99, 13.61, 6.45], [0.08, 12.74, 2.84], [4.37, 11.57, 2.56], [6.05, 9.99, 9.17], [11.18, 11.45, 1.91], [9.86, 10.08, 8.64], [2.54, 2.5, 7.68], [5.83, 2.63, 12.27], [0.93, 6.93, 12.06], [14.83, 6.22, 3.76], [4.83, 5.02, 4.78], [12.14, 2.41, 4.94], [11.75, 13.06, 10.37], [2.78, 4.12, 13.89], [2.55, 2.83, 2.63], [10.72, 6.28, 6.12], [1.81, 10.56, 9.96], [0.58, 2.64, 11.18], [11.78, 5.46, 11.36], [10.3, 14.15, 6.79], [5.82, 13.74, 3.66], [8.39, 5.78, 1.56], [12.7, 13.21, 3.84], [7.57, 5.55, 5.14], [4.46, 1.77, 14.53], [7.81, 3.04, 7.23], [14.44, 8.81, 0.52], [11.15, 7.03, 13.6], [0.89, 4.26, 5.21], [2.25, 8.18, 7.63], [11.91, 2.64, 9.38], [6.54, 14.66, 0.01], [3.4, 0.39, 9.5], [13.98, 5.0, 0.05], [1.15, 12.91, 11.48]]}}, "density": {"method": "The volume that VASP's r²SCAN+rVV10 gave after the learned potential's quench.", "known_error": "It was about 4% under the measured density in 32 chalcogenide glasses and films.", "g_per_cm3": 5.77}, "thermal_conductivity": {"method": "Calculated by the harmonic theory of Allen and Feldman, in r²SCAN+rVV10 without spin, by our plane-wave PAW DFT code. That relaxed the cell's atoms again at its volume, to 0.003 eV/Å, and found its force constants by perturbation theory, at 300 eV and Γ. They were interpolated to 4×4×4 wavevectors. The long-ranged forces of the Born charges are left out in this cell, where the filled and empty levels at that k-point, which may be a defect's, lie within 0.5 eV, and the levels there are smeared by 0.05 eV. A mode's diffusivity sums its couplings to the others by the heat flux, and we gave that sum's delta function a Gaussian's standard deviation of 0.27 meV, which is four spacings of the lower half of the modes. The modes have Bose–Einstein statistics, and the structure is frozen at every temperature. Anharmonicity, the long free paths of sound waves, any electrons' heat and a film's interfaces are left out.", "known_error": "It usually reads low, and it failed its check on changes. For about 35 chalcogenide glasses and films at room temperature, it gave a median of about 0.75 of the measured value, and 0.6 to 1.15 for eight in ten. Most bulk selenides read about 0.7, as did Ge₂Sb₂Te₅, the best-measured film, while one laboratory's films and two Te-rich glasses mostly read high. It followed the changes among bulk Ge–Ga–Se glasses, but among like tellurides it did worse than assuming none. Other temperatures are unchecked, and many such glasses soften or crystallise below 600 K.", "cautions": ["Some of these results are doubtful; see the notes after them."], "at_300_k_w_per_m_k": 0.136, "along_x_y_and_z_at_300_k_w_per_m_k": [0.135, 0.137, 0.134], "by_temperature_w_per_m_k": {"100 K": 0.128, "150 K": 0.133, "200 K": 0.134, "250 K": 0.135, "300 K": 0.136, "400 K": 0.136, "500 K": 0.136, "600 K": 0.136}, "notes_on_the_results": {"cautions": ["In this cell, some interpolated modes away from Γ are imaginary, and are left out."]}}, "run_times": ["r²SCAN+rVV10 relaxation, perturbation theory and Allen–Feldman sums in our DFT code (97 atoms): 2,919 s on 16 vCPUs (AMD EPYC)."]}